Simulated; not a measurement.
{"formula": "Ba3ZrS5", "space_group": "I4/mcm", "property": "large polarons", "method": {"name": "r²SCAN+rVV10, by Fröhlich's model and Feynman's solution of it, from the band masses, the Born charges and the vibrations at Γ, with the response to a field in r²SCAN", "program": "dft", "known_error": "In our tests on six simple semiconductors and halides, the electrons' coupling lay within 20% of the value that follows from measurements in five (listed by Devreese, arXiv:cond-mat/0004497) and was half of it in CuCl (whose measured phonon we took from memory), and holes, edges of d or f bands and compounds of Pb, Bi or Po weren't tested."}, "notes": ["The remaining notes are on the crystal's structure and ground state.", "The gap in r²SCAN+rVV10 is typically 20 to 30% too narrow, by our tests."], "caution": "Some of these results are doubtful; see the notes after them.", "structure": {"cell": {"a": 8.423, "c": 14.475}, "sites": [["Ba", "4a", 0, 0, 0.25], ["Ba", "8h", 0.1601, 0.6601, 0], ["Zr", "4b", 0, 0.5, 0.25], ["S", "4c", 0, 0, 0], ["S", "16l", 0.1567, 0.6567, 0.3514]], "relaxed_in": "r²SCAN+rVV10", "starting_structure": "a calculated one from the Alexandria database"}, "values": {"electron_frohlich_coupling": null, "electron_polaron_binding_meV": null, "electron_polaron_mass_m_e": null, "hole_frohlich_coupling": null, "hole_polaron_binding_meV": null, "hole_polaron_mass_m_e": null, "mean_longitudinal_polar_phonon_meV": null}, "ground_state": {"method": "r²SCAN+rVV10", "program": "dft", "energy_above_hull_meV_per_atom": 63, "magnetic_order": "none"}, "notes_on_the_results": {"notes": ["A vibration at Γ is imaginary, at 31i cm⁻¹, so the crystal would distort. That vibration's kinetic energy is 67% Ba and 30% S. The model can't be solved with that vibration. ε∞, which doesn't depend on the vibrations, is 5.33."]}, "run_times": {"this_property": ["r²SCAN+rVV10 finite-difference Γ-point phonons with their ground state (18 atoms, 32 k-points): 90 s on 16 vCPUs (Intel Xeon).", "r²SCAN DFPT permittivity and Born charges with their ground state (18 atoms, 32 k-points, further k-points of its own for the field's response): 39 s on 16 vCPUs (Intel Xeon).", "r²SCAN+rVV10 single point with band energies, 2 runs (18 atoms, 16 k-points): 15 s (bands at 42 k-points) and 17 s (bands at 49 k-points) on 16 vCPUs (Intel Xeon).", "r²SCAN+rVV10 single point with band energies, 4 runs (18 atoms, 16 k-points): from 13 s (bands at 4 k-points) to 18 s (bands at 9 k-points) on 4 vCPUs (Intel Xeon), summing to 61 s.", "Together these used 47 vCPU-minutes."]}}